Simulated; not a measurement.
{"formula": "KCdCoCl5", "space_group": "C2/c", "property": "altermagnetism and spin splitting", "method": {"name": "r²SCAN+U+rVV10 (U = 2.3 eV on Co)", "program": "dft", "known_error": "Its classing of a given order agreed with a second analysis for all 137 antiferromagnets in our tests, so it is as sure as the calculated order and structure."}, "notes": ["In the calculated order, spins are opposed in all of the Co–Co pairs at 5.19 Å and in none at 6.26 Å. The real crystal's pattern can be another.", "The remaining notes are on the crystal's structure and ground state.", "In our tests on five chlorides and bromides, the gap in r²SCAN with a U was up to 1.5 eV too narrow.", "r²SCAN+U+rVV10 can choose the wrong magnetic order, or give one to a crystal that really has none."], "structure": {"cell": {"a": 8.594, "b": 11.592, "c": 9.158, "beta": 112.08}, "sites": [["K", "4e", 0, 0.3516, 0.25], ["Cd", "4a", 0, 0, 0], ["Co", "4e", 0, 0.6844, 0.25], ["Cl", "4e", 0, 0.0873, 0.25], ["Cl", "8f", 0.1236, 0.2061, 0.6183], ["Cl", "8f", 0.1805, 0.4286, 0.9456]], "relaxed_in": "r²SCAN+U+rVV10 (U = 2.3 eV on Co)", "starting_structure": "a calculated one from the Alexandria database"}, "values": {"is_altermagnet": false, "largest_spin_moment_within_a_sphere_μB": 2.59}, "ground_state": {"method": "r²SCAN+U+rVV10", "program": "dft", "energy_above_hull_meV_per_atom": 41, "magnetic_order": "antiferromagnetic"}, "notes_on_the_results": {"notes": ["It isn't an altermagnet, since a translation takes one spin's atoms to the other's, which makes the two spins' bands the same at every k-point. None of the orders that were searched is one."]}}